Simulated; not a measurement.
{"formula": "C18H15Cl2N3O2", "space_group": "P-1", "property": "Bader charges", "method": {"name": "r²SCAN+rVV10, with Bader's analysis of the density", "program": "our DFT code", "known_error": "In our tests on over 100 crystals, our DFT code's and VASP's mean charges of an element differed by 0.01 e in the median, and by about 0.3 e at most, in perchlorates, where our DFT code's match a calculation with all the electrons."}, "notes": ["Sites are numbered by element in the order of the structure's list, and are given only where an element's atoms differ by 0.05 e or more.", "A Bader charge is not an oxidation state: in a salt it's usually smaller, and in an alloy it also counts how the atoms share the space.", "Our own script averages the atoms' charges, and gives any maximum of the density on a bond between two like atoms of a non-metal or metalloid to those atoms.", "The remaining notes are on the crystal's structure and ground state.", "In a crystal of molecules, the gap in r²SCAN+rVV10 was typically 35 to 45% narrower than by G₀W₀ in our tests."], "structure": {"cell": {"a": 7.718, "b": 8.976, "c": 13.202, "alpha": 74.24, "beta": 78.9, "gamma": 73.05}, "sites": [["C", "2i", -0.0037, 0.0189, 0.3443], ["C", "2i", 0.0279, 0.2973, 0.8404], ["C", "2i", 0.0338, 0.1421, 0.374], ["C", "2i", 0.0714, 0.2351, 0.0299], ["C", "2i", 0.0699, 0.7363, 0.3248], ["C", "2i", 0.0842, 0.7414, 0.213], ["C", "2i", 0.1158, 0.8667, 0.355], ["C", "2i", 0.1957, 0.1133, 0.4155], ["C", "2i", 0.2077, 0.3325, 0.8013], ["C", "2i", 0.2261, 0.7964, 0.1359], ["C", "2i", 0.2776, 0.8433, 0.3963], ["C", "2i", 0.3191, 0.9643, 0.426], ["C", "2i", 0.3322, 0.7448, 0.9556], ["C", "2i", 0.3548, 0.6089, 0.9177], ["C", "2i", 0.3829, 0.3316, 0.2013], ["C", "2i", 0.4076, 0.195, 0.1639], ["C", "2i", 0.4499, 0.8445, 0.9141], ["C", "2i", 0.4961, 0.5719, 0.8388], ["H", "2i", -0.0169, 0.2371, 0.1047], ["H", "2i", 0.0261, 0.5684, 0.5476], ["H", "2i", 0.0643, 0.7425, 0.6347], ["H", "2i", 0.1611, 0.1149, 0.0333], ["H", "2i", 0.1534, 0.3199, 0.0178], ["H", "2i", 0.1966, 0.4604, 0.7887], ["H", "2i", 0.226, 0.2079, 0.4401], ["H", "2i", 0.2586, 0.3005, 0.7255], ["H", "2i", 0.2648, 0.5306, 0.9523], ["H", "2i", 0.3086, 0.2665, 0.856], ["H", "2i", 0.2709, 0.3631, 0.2614], ["H", "2i", 0.318, 0.1157, 0.196], ["H", "2i", 0.4468, 0.9403, 0.457], ["H", "2i", 0.431, 0.9516, 0.9419], ["H", "2i", 0.5132, 0.4659, 0.8098], ["O", "2i", 0.0075, 0.5, 0.6196], ["O", "2i", 0.3565, 0.8415, 0.1454], ["N", "2i", 0.026, 0.629, 0.4049], ["N", "2i", 0.0419, 0.7164, 0.0558], ["N", "2i", 0.1913, 0.7821, 0.0378], ["Cl", "2i", 0.2098, 0.9462, 0.703], ["Cl", "2i", 0.4317, 0.6576, 0.4129]], "relaxed_in": "r²SCAN+rVV10", "starting_structure": "a measured one from the Crystallography Open Database"}, "values": {"mean_charges_e": {"C": 0.18, "H": 0.11, "O": -1.02, "N": -0.8, "Cl": -0.23}, "charges_of_unlike_sites_e": {"C1": 0.05, "C2": 0.46, "C3": 0.02, "C4": 0.32, "C5": 0.71, "C6": 0.01, "C7": 0.08, "C8": -0.01, "C9": 0.0, "C10": 1.38, "C11": 0.07, "C12": 0.03, "C13": 0.34, "C14": -0.02, "C15": -0.04, "C16": -0.04, "C17": -0.01, "C18": -0.03, "H1": 0.07, "H2": 0.62, "H3": 0.08, "H4": 0.07, "H5": 0.06, "H6": 0.05, "H7": 0.08, "H8": 0.08, "H9": 0.04, "H10": 0.08, "H11": 0.07, "H12": 0.07, "H13": 0.07, "H14": 0.08, "H15": 0.07, "O1": -0.78, "O2": -1.25, "N1": -0.67, "N2": -0.87, "N3": -0.86}, "mean_basin_volumes_Å3": {"C": 9.7, "H": 6.2, "O": 16.7, "N": 11.9, "Cl": 30.5}}, "ground_state": {"method": "r²SCAN+rVV10", "program": "our DFT code", "energy_above_hull_meV_per_atom": 342, "magnetic_order": "none"}, "notes_on_the_results": {"notes": ["The basins leave out 5% of the cell, where the density is under 0.001 electrons per bohr³.", "The remaining notes are on the crystal's structure and ground state.", "Its volume ends 5% smaller than in the measured structure from which it began. The calculation leaves out thermal and zero-point expansion."]}, "run_times": {"this_property": ["Our DFT code, r²SCAN+rVV10 single point with Bader charges (80 atoms, 60 k-points): 99 s on 16 vCPUs (Intel Xeon)."]}}